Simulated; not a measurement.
{"fragment": "CH3C(CH3)O", "formula": "C3H6O", "face": "C49-TiSi₂(021)", "about": "Part of a network of reactions for the thermal atomic layer deposition of TiSi2 on itself. The slab was cut from the crystal at rev-vdW-DF2's lattice (a = 3.537, b = 13.585, c = 3.572 Å), and is 8.6 Å thick, with its lowest 56% of atoms held and Si outermost. In rev-vdW-DF2 it had the lowest surface energy, by only 0.1%, of 34 endings of 9 low-index faces that aren't polar, each in its smallest cell, at chemical potentials midway between those of the film's equilibria with its two neighbouring solids. In rev-vdW-DF2's tests of this slab with Cl, CO and an adatom, a finer k-mesh than the energies' moved an energy of adsorption by up to 0.010 eV (0.7%), a wider cell (where the site was the same) by 0.01 eV (0.8%), and more held layers by 0.04 eV (3.3%), where the percentages are of those energies' mean size. By rev-vdW-DF2's static energies this ending would take up more Si even at the film's Si-poor limit, so a lone fragment here binds to a face that would probably be partly covered. The solid TiSi2 of a cycle's reactions is the usual form, against which this one's static energy is -0.015 eV an atom in rev-vdW-DF2. The film is taken to be this form of the crystal, though it may grow in another, or be amorphous.", "method": "Plane-wave PAW DFT. rev-vdW-DF2 made the structures and vibrations, from starts that learned potentials proposed, and r²SCAN+rVV10, optB88-vdW and RPBE are single points on those structures. optB88-vdW is close kin to rev-vdW-DF2, so their agreement shows little, and RPBE has no dispersion, so it binds large fragments too weakly. A star marks what is adsorbed. Each fragment is alone in its cell on a clean face, where a film that grows is crowded and rough. Energies are electronic, with no zero-point energy unless they say so. The slab is Ti30Si60, with its lowest 50 atoms held, in a cell of 1.36 nm² by 25 Å, with a dipole correction. Its k-mesh is 2×2 shifted for structures and 3×3 for energies, which are extrapolated from a Gaussian smearing of 0.2 eV. Each energy had a search for lower electronic states. rev-vdW-DF2's also tested for a magnet, and the other methods have spin only where it found one. Free molecules and solids were relaxed in rev-vdW-DF2 too, in cells and meshes of their own, and each method has one cutoff for them and the slab. Atoms count as bonded within 1.22 times the sum of their covalent radii plus 0.1 Å, and hollows of different stacking aren't told apart. Wavenumbers are with the slab held still, so by the reduced mass the stretch of a bond to one of its atoms is too low, by up to about half where that atom is much the lighter.", "search": "The learned potential PET-MAD relaxed 112 starts, which were made by docking it at random sites. It then tried 64 changes to the lowest. Another learned potential relaxed 144 more starts. DFT relaxed 5 of the proposed structures.", "known_errors": ["Against 9 binding energies of H, O and small molecules on Ru, Rh and Ir, derived from measurements, the mean absolute error was 0.33 eV (29% of the mean size) in rev-vdW-DF2, 0.49 (43%) in r²SCAN+rVV10, 0.33 (29%) in optB88-vdW and 0.29 (25%) in RPBE. In rev-vdW-DF2, all of them were too strong. RPBE's error is mostly that of NH₃ and two alkanes, which it binds too weakly or not at all. In rev-vdW-DF2, 7 differences between them of over 0.2 eV (0.61 on average) were 25% off, and 100% had the right sign. So rev-vdW-DF2 missed our pass mark (0.2 eV and 25%, with differences under 50% off and 85% right in sign). Trends between faces are barely tested. No measured case had a halogen, a precursor or a large ligand, or was on Mo or a compound.", "A random 75 early fragments were searched again, about three times as hard and from another seed. In rev-vdW-DF2 that found a state over 0.1 eV lower (3% of a mean formation energy) in 6 of them, by at most 0.8 eV. The larger ones among them had had about 50 to 65 starts on PET-MAD, where later ones have 112."], "adsorption_energy_eV": {"reaction": "CH3C(CH3)O(g) → CH3C(CH3)O*", "rev-vdW-DF2": -1.5, "r²SCAN+rVV10": -1.57, "optB88-vdW": -1.57, "RPBE": -0.41, "range": "1.16 eV, 92% of their mean size (0.07 eV without RPBE)", "signs": "agree"}, "formation_energy_eV": {"reaction": "3 CH4(g) + H2O(g) → CH3C(CH3)O* + 4 H2(g)", "rev-vdW-DF2": 1.36, "r²SCAN+rVV10": 1.66, "optB88-vdW": 1.24, "RPBE": 2.77, "range": "1.53 eV, 87% of their mean size (0.42 eV without RPBE)", "signs": "agree"}, "desorption": {"about": "Whole, by detailed balance with an ideal gas, assuming that every collision sticks with no barrier, on 15 sites a nm². It may react sooner. The adsorbate's atoms vibrate harmonically on a rigid slab, with imaginary modes and those under 50 cm⁻¹ raised to that, which understates the entropy of what is loosely bound.", "°C": [200, 300, 400], "rev-vdW-DF2_zero_point_change_on_adsorbing_eV": 0.05, "free_energy_of_adsorption_at_10_Pa_eV": {"rev-vdW-DF2": [-0.05, 0.24, 0.53], "r²SCAN+rVV10": [-0.12, 0.17, 0.46], "optB88-vdW": [-0.12, 0.17, 0.46]}, "log10_rate_constant_per_s": {"rev-vdW-DF2": [3.4, 6.1, 7.9], "r²SCAN+rVV10": [2.7, 5.5, 7.4], "optB88-vdW": [2.7, 5.5, 7.4], "range": [0.7, 0.6, 0.5]}, "unbound_at_this_structure_or_too_weakly_bound_for_a_rate_in": ["RPBE"]}, "in_rev-vdW-DF2": {"bonded": "C to 1 Si; O to 1 Ti", "bonds_to_the_slab_Å": {"C5–Si(s)": [1.97], "O10–Ti(s)": [1.81]}, "own_bonds_Å": {"C1–C5": 1.52, "C5–C6": 1.52, "C5–O10": 1.42}, "bader_charge_e": -1.06, "bader_charges_e": {"C1": 0.02, "C5": -0.06, "C6": 0.02, "O10": -1.08}, "work_function_eV": {"clean": 4.95, "with_it": 4.59}, "d_band_centre_of_the_bonded_atoms_when_clean_eV": 1.01, "largest_move_of_a_slab_atom_Å": 0.86, "wavenumbers_cm-1": "105 115 167 198 224 225 280 288 437 458 569 841 904 950 970 1079 1134 1139 1338 1356 1405 1417 1424 1440 2918 2921 2985 2986 3004 3008", "poses_and_their_eV_above_it_on_the_structures_mesh": [["C to 1 Si; O to 1 Ti", 0.0], ["C to 1 Si; O to 2 Ti", 0.16], ["C to 1 Si; O to 1 Si and 1 Ti", 0.38], ["C to 1 Si; O to 1 Si", 0.53]], "structure_Å": "C1 0.00 0.00 2.37; H2 -0.61 -0.78 2.86; H3 0.79 -0.49 1.79; H4 0.48 0.61 3.16; C5 -0.88 0.90 1.51; C6 -1.89 1.64 2.37; H7 -2.48 2.35 1.79; H8 -2.58 0.93 2.86; H9 -1.35 2.20 3.16; O10 -0.08 1.81 0.78; Si(s) -1.67 -0.02 -0.04; Ti(s) 0.51 2.50 -0.79"}, "notes_on_the_results": {"doubts": ["It moves an atom of the slab by 0.86 Å, so it doesn't simply lie on the face as that was cut."]}, "run_times": ["a search for a fragment's poses with the learned potential PET-MAD (100 atoms): 754 s on 16 vCPUs (AMD EPYC).", "relaxations with a learned potential, and not DFT (100 atoms): 18 s on one shared H100.", "rev-vdW-DF2 relaxation of a slab, 6 runs (90 to 100 atoms): 52 to 411 s each on 16 vCPUs (AMD EPYC, Intel Xeon).", "rev-vdW-DF2 single point on a slab, with a search for lower electronic states, 3 runs (90 to 100 atoms): 31 to 300 s each on 16 vCPUs (AMD EPYC, Intel Xeon).", "r²SCAN+rVV10 single point on a slab, with a search for lower electronic states, 2 runs (90 to 100 atoms): 119 to 877 s each on 16 vCPUs (AMD EPYC, Intel Xeon).", "optB88-vdW single point on a slab, with a search for lower electronic states, 2 runs (90 to 100 atoms): 33 to 57 s each on 16 vCPUs (AMD EPYC).", "RPBE single point on a slab, with a search for lower electronic states, 2 runs (90 to 100 atoms): 44 to 71 s each on 16 vCPUs (AMD EPYC).", "rev-vdW-DF2 force constants of an adsorbate by finite differences in the DFT code, 2 runs (100 atoms): 976 to 1,116 s each on 16 vCPUs (AMD EPYC, Intel Xeon)."]}